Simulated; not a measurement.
{"step": "Al(Me-amd)* → Al* + Me-amd*", "covered_by": "Al*, 16 in the cell, or 10.9 a nm²", "abbreviations": {"Me-amd": "N,N'-dimethylacetamidinate, C4H9N2"}, "face": "θ-CuAl₂(001)", "about": "Part of a network of reactions for the thermal atomic layer deposition of CuAl2 on itself. The slab was cut from the crystal at rev-vdW-DF2's lattice (a = 6.044, c = 4.870 Å), and is 7.1 Å thick, with its lowest 55% of atoms held and Al outermost. In rev-vdW-DF2 it had the lowest surface energy of 29 endings of 9 low-index faces that aren't polar, each in its smallest cell, at chemical potentials midway between those of the film's equilibria with its two neighbouring solids. In rev-vdW-DF2's tests of this slab with Cl, CO and an adatom, a finer k-mesh than the energies' moved an energy of adsorption by up to 0.07 eV (5.8%), a wider cell (where the site was the same) by 0.02 eV (1.8%), and more held layers by 0.10 eV (8.0%), where the percentages are of those energies' mean size. The film is taken to be this form of the crystal, though it may grow in another, or be amorphous.", "method": "Plane-wave PAW DFT in our DFT code. rev-vdW-DF2 made the structures and vibrations, from starts that learned potentials proposed, and r²SCAN+rVV10, optB88-vdW and RPBE are single points on those structures. optB88-vdW is close kin to rev-vdW-DF2, so their agreement shows little. RPBE has no dispersion, so it binds large fragments too weakly, to the slab and to each other. A star marks what is adsorbed. Energies are electronic, with no zero-point energy unless they say so. PET-MAD ran with D3 dispersion. The slab is Al64Cu24, with its lowest 48 atoms held, in a cell of 1.46 nm² by 27.5 Å, with a dipole correction. Its k-mesh is 3×3 for structures and 3×3 for energies, which are extrapolated from a Gaussian smearing of 0.2 eV. Each energy had a search for lower electronic states. rev-vdW-DF2's also tested for a magnet, and the other methods have spin only where it found one. In a bond or a structure the slab's atoms are marked (s) and the layer's (l), and z is from the slab's highest atom under the layer alone. Atoms count as bonded within 1.22 times the sum of their covalent radii plus 0.1 Å, and hollows of different stacking aren't told apart. Wavenumbers are with the slab held still, so by the reduced mass the stretch of a bond to one of its atoms is too low, by up to about half where that atom is much the lighter. The layer is held still too, so the stretch of a heavy atom's bond to one of its light atoms can be several times too low. The layer serves as the surface. Its atoms stay near their places in the lowest arrangement found in which all touch the slab, and none of the slab's moves by over about 1.8 Å. Each energy is taken against that layer alone. Whatever the equation names is added to the whole layer. Whether such a layer would form, or last at a process's temperature, isn't tested here. Each reactant and product is at its lowest found, in a cell of its own with the whole layer.", "the_layer_alone_in_rev-vdW-DF2": {"copies_by_their_bonds": {"Al to 4 Al and 1 Cu": 8, "Al to 2 Al": 4, "Al to 1 Al": 2, "Al to 3 Al": 2}, "contacts_of_bonding_length_between_copies": {"Al–Al": 25}}, "search": "The learned potential PET-MAD began 32 scans, and refined the lowest. DFT tried 3 of its lowest paths, and a lower one may exist. Moves between sites are taken to be faster than the step.", "known_errors": ["Against 15 barriers of small molecules on Ru, Rh, Ir and NiAl, derived from measurements (three are those of functionals that match molecular beams, one of them RPBE), the mean absolute error was 0.41 eV (46% of the mean size) in rev-vdW-DF2, 0.50 (55%) in r²SCAN+rVV10, 0.35 (39%) in optB88-vdW and 0.16 (18%) in RPBE. On average rev-vdW-DF2 put the 7 from the gas 0.56 eV (77%) too low, the 5 splittings on the surface 0.29 eV (31%) too low and the 3 recombinations 0.28 eV (22%) too high. In rev-vdW-DF2, 29 differences between them of over 0.2 eV (0.87 on average) were 58% off, and 86% had the right sign. So rev-vdW-DF2 missed our pass mark (0.2 eV and 25%, with differences under 50% off and 85% right in sign). RPBE met it. Trends between faces are barely tested. No measured case had a halogen, a precursor or a large ligand, or was on Mo or a silicide.", "In all 26 whole reactions that were checked against tabulated enthalpies (of metal halides, carbonyls and RuO₄), all four methods put the way from the gaseous precursor to the film too far uphill, by a mean 1.6 to 1.9 eV a molecule (47% to 57% of the mean size). Their spread doesn't show this error, and how it's shared among the steps is unknown.", "That check is of clean faces. Among spectators only two values were checked, water's binding among O on Ru and CO's barrier to burning among O on Rh (with 0.44 of a layer, against the measured 0.5), and the mean absolute error was 0.18 eV (20% of the mean size) in rev-vdW-DF2, 0.33 (37%) in r²SCAN+rVV10, 0.18 (21%) in optB88-vdW and 0.27 (30%) in RPBE. These are too few for a pass.", "A lower arrangement may exist. A fragment that is no step's reactant has seldom had such a start.", "Of 161 random states and tops on covered faces, a search twice as long from another seed found one lower by over 0.1 eV for 29 (18%), by 1.12 eV at most, and only a higher one for 25. It found one for 1 of the 2 that had none.", "In 14 random cases with no spin in the narrower cells, VASP's r²SCAN+rVV10 gave the saddles' heights over their two ends within 0.008 eV of this program's on average (1.0% of their mean size), and 0.04 eV at worst."], "outcome": "The top is a saddle that was converged on DFT's forces, with a negative curvature along its mode. DFT relaxations from its two sides gave the structures before and after it. Those could stop at 0.05 eV/Å, so either may be a shelf and no true minimum.", "top_above_the_reactants_eV": {"covered": {"rev-vdW-DF2": 0.6, "r²SCAN+rVV10": 0.63, "optB88-vdW": 0.61, "RPBE": 0.8, "range": "0.20 eV, 30% of their mean size (0.03 eV without RPBE)"}, "clean": {"rev-vdW-DF2": 0.37, "r²SCAN+rVV10": 0.46, "optB88-vdW": 0.41, "RPBE": 0.05}}, "top_above_the_products_eV": {"covered": {"rev-vdW-DF2": 0.75, "r²SCAN+rVV10": 0.66, "optB88-vdW": 0.76, "RPBE": 0.72, "range": "0.10 eV, 14% of their mean size (0.10 eV without RPBE)"}, "clean": {"rev-vdW-DF2": 0.65, "r²SCAN+rVV10": 0.74, "optB88-vdW": 0.65, "RPBE": 0.86}}, "reaction_energy_eV": {"covered": {"rev-vdW-DF2": -0.15, "r²SCAN+rVV10": -0.03, "optB88-vdW": -0.15, "RPBE": 0.08, "range": "0.23 eV, 224% of their mean size (0.12 eV without RPBE)", "signs": "differ, but only by RPBE's"}, "clean": {"rev-vdW-DF2": -0.28, "r²SCAN+rVV10": -0.28, "optB88-vdW": -0.24, "RPBE": -0.81}}, "rise_of_the_top_from_the_clean_face_eV": {"rev-vdW-DF2": -0.04, "r²SCAN+rVV10": -0.41, "optB88-vdW": 0.08, "RPBE": -0.19, "range": "0.49 eV, 272% of their mean size (0.49 eV without RPBE)", "signs": "differ"}, "rates": {"about": "By transition-state theory, at kT/h over the highest in free energy of the top and the two sides, with no tunnelling, diffusion or count of equivalent paths. Where two fragments meet, a constant is per site, and is to be multiplied by both coverages. The adsorbate's atoms vibrate harmonically on a rigid slab, with imaginary modes and those under 50 cm⁻¹ raised to that, which understates the entropy of what is loosely bound. They leave out the layer's own vibrations and the entropy of its arrangements.", "°C": [200, 300, 400], "forward": {"rev-vdW-DF2_zero_point_change_to_the_top_eV": -0.06, "rev-vdW-DF2_prefactor_over_the_top_at_300_°C_per_s": "7.4e+12", "log10_rate_constant_per_s": {"rev-vdW-DF2": [7.0, 8.1, 8.8], "r²SCAN+rVV10": [6.7, 7.8, 8.6], "optB88-vdW": [6.9, 8.0, 8.8], "RPBE": [4.9, 6.3, 7.3], "range": [2.1, 1.8, 1.5], "range_without_RPBE": [0.3, 0.3, 0.2]}}, "backward": {"rev-vdW-DF2_zero_point_change_to_the_top_eV": -0.04, "rev-vdW-DF2_prefactor_over_the_top_at_300_°C_per_s": "1.3e+13", "log10_rate_constant_per_s": {"rev-vdW-DF2": [5.5, 6.9, 7.8], "r²SCAN+rVV10": [6.5, 7.7, 8.6], "optB88-vdW": [5.4, 6.8, 7.8], "RPBE": [5.9, 7.2, 8.1], "range": [1.1, 0.9, 0.8], "range_without_RPBE": [1.1, 0.9, 0.8]}}}, "in_rev-vdW-DF2": {"apart": {"Al(Me-amd)*": "Al to 6 Al; N to 1 Al", "Al*": "Al to 6 Al", "Me-amd*": "N to 1 Al (×2)"}, "along_the_path": {"before": {"eV_against_the_top_on_the_structures_mesh": -0.18, "parting_Al1–N6_Å": 2.06, "bonded": "Al to 6 Al; N to 1 Al (×2); C to 1 Al"}, "top": {"eV_against_the_top_on_the_structures_mesh": 0.0, "parting_Al1–N6_Å": 2.9, "bonded": "Al to 7 Al; N to 1 Al (×2); C to 1 Al"}, "after": {"eV_against_the_top_on_the_structures_mesh": -0.01, "parting_Al1–N6_Å": 3.31, "bonded": "Al to 8 Al; N to 1 Al (×2); C to 1 Al"}}, "at_the_top": {"bonds_to_the_slab_Å": {"Al1–Al(l)": [2.64, 2.66, 2.67, 2.68, 3.04], "Al1–Al(s)": [2.74, 3.06], "N6–Al(l)": [1.97], "C7–Al(l)": [2.4], "N12–Al(l)": [1.97]}, "own_bonds_Å": {"C2–N6": 1.45, "N6–C7": 1.36, "C7–C8": 1.49, "C7–N12": 1.32, "N12–C13": 1.45}, "bader_charge_e": -0.97, "bader_charges_e": {"Al1": -0.07, "C2": 0.34, "N6": -1.38, "C7": 0.98, "C8": 0.02, "N12": -1.37, "C13": 0.36}, "work_function_eV": {"the_layer_alone": 4.33, "with_it": 3.45}, "wavenumbers_cm-1": "16 64 70 87 97 102 131 140 167 177 201 222 232 270 298 309 548 559 579 788 929 1007 1054 1083 1097 1117 1134 1226 1343 1371 1395 1417 1418 1425 1429 1435 1440 1451 1542 2887 2900 2944 2950 2957 2984 2992 3000 3055", "structure_Å": "Al1 0.00 0.00 2.23; C2 -2.51 1.12 4.41; H3 -3.03 0.59 3.60; H4 -3.26 1.74 4.94; H5 -2.13 0.36 5.11; N6 -1.45 1.93 3.84; C7 -0.65 2.70 4.63; C8 -0.56 2.53 6.11; H9 0.19 3.21 6.54; H10 -1.53 2.74 6.58; H11 -0.29 1.50 6.36; N12 0.02 3.57 3.89; C13 1.04 4.47 4.35; H14 1.39 5.07 3.50; H15 0.66 5.17 5.12; H16 1.92 3.93 4.76; Al(s) -0.98 1.05 -0.11; Al(s) 0.10 -2.07 -0.02; Al(l) -0.29 -2.56 2.91; Al(l) 1.55 1.95 1.37; Al(l) -0.85 2.91 2.24; Al(l) 2.10 -1.65 1.99; Al(l) -2.22 -1.21 1.39"}}, "notes": ["The equation's Al* is a further atom on the whole layer, which is often bound more weakly than the layer's own, and its coverage isn't the layer's."], "doubts": ["Some of these results are doubtful; see the notes after them."], "notes_on_the_results": {"doubts": ["Al(Me-amd)* moves distant atoms of the slab or the layer by up to 0.42 Å, so its energy may include a change of the face itself.", "In rev-vdW-DF2 1 of 5 starts of Al* didn't stay as they were. The lowest of those moved an atom of the surface by 2.2 Å, 0.19 eV above the given state.", "On a rigid slab the saddle has no imaginary mode, so its lowest one is left out of the rates.", "The top moves distant atoms of the slab or the layer by up to 0.65 Å, so its energy may include a change of the face itself."]}, "run_times": ["a search for a fragment's layers with the learned potential PET-MAD (116 atoms): 3,541 s on 16 vCPUs (AMD EPYC).", "anneals by molecular dynamics, and relaxations with a learned potential, and not DFT (104 atoms): 121 s on one shared H100.", "relaxations with a learned potential, and not DFT (104 atoms): 1 s on one shared H100.", "rev-vdW-DF2 relaxation of a slab in our DFT code, 5 runs (104 atoms): 73 to 123 s each on 16 vCPUs (AMD EPYC).", "rev-vdW-DF2 single point on a slab in our DFT code, with a search for lower electronic states, 4 runs (104 to 120 atoms): 44 to 460 s each on 16 vCPUs (AMD EPYC, Intel Xeon).", "a search for a fragment's poses with the learned potential PET-MAD (120 atoms): 909 s on 16 vCPUs (Intel Xeon).", "a search for a step's saddles with the learned potential PET-MAD (120 atoms): 2,100 s on 16 vCPUs (Intel Xeon).", "rev-vdW-DF2 search for a saddle and its ends in our DFT code, with the learned potential PET-MAD choosing the steps (120 atoms): 3,931 s on 16 vCPUs (Intel Xeon).", "r²SCAN+rVV10 single point on a slab in our DFT code, with a search for lower electronic states, 2 runs (104 to 120 atoms): 176 to 231 s each on 16 vCPUs (AMD EPYC, Intel Xeon).", "optB88-vdW single point on a slab in our DFT code, with a search for lower electronic states, 2 runs (104 to 120 atoms): 62 to 81 s each on 16 vCPUs (AMD EPYC, Intel Xeon).", "RPBE single point on a slab in our DFT code, with a search for lower electronic states, 2 runs (104 to 120 atoms): 81 to 89 s each on 16 vCPUs (AMD EPYC, Intel Xeon).", "rev-vdW-DF2 force constants of an adsorbate by finite differences in our DFT code, 3 runs (120 atoms): 892 to 979 s each on 16 vCPUs (AMD EPYC)."]}